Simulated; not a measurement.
{"formula": "FrEuW2O8", "space_group": "C2/c", "property": "magnetic ground state among collinear orders", "method": {"name": "r²SCAN+U (U = 3 eV on W)", "program": "dft", "known_error": "On oxides and halides with a U in our tests, it told rightly whether a magnet has a net moment or is an antiferromagnet in 158 of 184, missed measured ordered moments by 0.3 μB on average, and gave an order to 10 of 11 that really have none."}, "notes": ["The moments are spins alone, and a site's is that within a sphere whose radius is about 0.4 of its atom's shortest bond.", "A label such as O4 counts that element's sites, in the structure's order.", "The values with spin–orbit coupling rest on a further run, with no atom moved and the spins started along c. All the others leave it out.", "Nearly all the compounds of Fr from which the hull is built are copies of like elements' compounds, so a missing competing phase is likelier than usual.", "r²SCAN puts Eu's filled 4f levels too high, which narrows the gap of a compound of divalent Eu or closes it, and its volume can be 5% too small. It also binds trivalent Eu too weakly, by about 0.6 eV for each Eu atom beyond its usual error, in our test against measurement.", "Beside the open 4f shell of trivalent Ce, Eu or Yb, the gap in r²SCAN+U usually opens at the 4f levels, and was 4 to 8 times too narrow in our tests on five oxides."], "caution": "Some of these results are doubtful; see the notes after them.", "structure": {"cell": {"a": 10.834, "b": 10.807, "c": 7.665, "beta": 130.03}, "sites": [["Fr", "4e", 0, 0.1959, 0.25], ["Eu", "4e", 0, 0.7729, 0.25], ["W", "8f", 0.1905, 0.4964, 0.7245], ["O", "8f", 0.0232, 0.3952, 0.9704], ["O", "8f", 0.1383, 0.0776, 0.7068], ["O", "8f", 0.183, 0.436, 0.4289], ["O", "8f", 0.2288, 0.1549, 0.1372]], "relaxed_in": "r²SCAN+U (U = 3 eV on W)", "starting_structure": "a guess, made by putting other elements into another crystal's structure, with its cell estimated from like compounds, by learned potentials and a fit to DFT's volumes"}, "values": {"magnetic_order": "ferromagnetic", "kind_of_order_is_decided_in_this_method": false, "net_moment_μB_per_formula_unit": 6.0, "magnetisation_T": 0.41, "site_moments_μB": {"Eu": 5.98, "O4": -0.03}, "with_spin_orbit": {"sizes_of_spin_moments_μB": {"Eu": 5.95}, "net_spin_moment_μB_per_formula_unit": 5.97}, "without_it_on_the_same_k_points": {"sizes_of_spin_moments_μB": {"Eu": 5.98}, "net_spin_moment_μB_per_formula_unit": 6.0}, "list_of_orders": [{"order": "parallel spins", "energy_meV_per_magnetic_atom": 0}, {"order": "spins opposed in none of the Eu–Eu pairs at 4.19 Å and half at 6.23 Å", "energy_meV_per_magnetic_atom": 0.7}, {"order": "spins opposed in all of the Eu–Eu pairs at 4.19 Å and half at 6.23 Å", "energy_meV_per_magnetic_atom": 1.4}, {"order": "spins opposed in none of the Eu–Eu pairs at 4.19 Å and all at 6.23 Å", "energy_meV_per_magnetic_atom": 1.4}]}, "ground_state": {"method": "r²SCAN+U", "program": "dft", "energy_above_hull_meV_per_atom": 18}, "notes_on_the_results": {"notes": ["By their coarse meshes of k-points, the list's energies can be several meV off.", "Its Eu has a moment of about 6 μB, which marks it as trivalent, or nearly so. The real trivalent ion has no moment in its ground state, since its orbital moment, which is left out here, cancels its spin. r²SCAN+U also puts its one empty majority-spin 4f level at or just above the Fermi level, which closes any real gap or makes it far too narrow.", "The magnetic order is undecided, since the lowest states are too close to rank with confidence. The values are for one of them.", "This is the lowest state found from nine collinear starts. The list's distances and energies, per Eu, are from rougher runs with fewer k-points, on the structure relaxed from parallel spins. In the rougher runs, an opposed order at +1.4 meV per Eu has a gap in r²SCAN+U that is 0.12 eV wider than parallel spins'. The list leaves out further states, from +1.6 up."]}}